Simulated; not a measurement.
{"series": "A free film of polar orthorhombic (Pca2₁) HfO2 with (101) faces, 8 layers of cations thick, bare", "what_changes": "the strain", "about": "These values are gathered from the members' own records, and the series may have further members that aren't given here. A pair of members is compared in the methods that have both. The methods disagree on it if two put it in opposite orders, each by more than any stated margin, and it's otherwise too close to tell if one is within that margin. Signs are counted likewise. A percentage is null where the mean size is within the margin. Agreement between methods doesn't show that they're right.", "quantities": [{"quantity": "the film's energy over the compound's usual crystal, in meV per cation", "methods_and_checks": ["Single points, in VASP unless another code is named, on r²SCAN+rVV10 structures that the learned potential PET-MAD searched, at 0 K with static nuclei. One-shot HSE06 is HSE06's energy and levels on r²SCAN+rVV10's orbitals, without self-consistency. r²SCAN+rVV10's bare surface energies, as means over Wulff shapes, against 17 measured on oxides, nearly all by calorimetry on powders: 28% off on average (our mark is 25%), and 7 are too large in size; the changes between them are 79% off (mark 50%), and 37 of 49 go the right way. This missed our marks. The measurements disagree too: monoclinic ZrO2 has 3.45 J/m² by its heat of solution (Radha et al., 2009), and 1.93 by that of adsorbing water (Drazin and Castro, 2015). r²SCAN+rVV10's shifts of the outer atoms, against 18 from diffraction on TiO2, Al2O3, MgO and ZnO: 64% off on average (our mark is 40%), and 12 are too large in size; 16 of 18 have the right sign. This missed our marks. A search with twice the effort, from another seed, found a lower form, by over 0.02 J/m², in 0 of 40 bare films that keep their phase. The largest gain was 0.00 J/m², or 0% of their mean surface energy. The records give the forms so found, but a film with no such start may have missed as much."], "members": [{"member": "at -3% biaxial strain", "note": "A film that we count as having left this phase is 0.24 J/m² lower in r²SCAN+rVV10. Its faces have over 11 μC/cm² of uncancelled charge. Any faces with which it leaves its phase are passed over, so its faces needn't be those that it has at other thicknesses.", "r²SCAN+rVV10": 776.7, "r²SCAN": 726.7, "PBEsol": 677.3, "LDA": 708.9, "one-shot HSE06": 685.9, "HSE06": 683.9}, {"member": "at -1.5% biaxial strain", "note": "A film that we count as having left this phase is 0.10 J/m² lower in r²SCAN+rVV10. Its faces have over 11 μC/cm² of uncancelled charge. Any faces with which it leaves its phase are passed over, so its faces needn't be those that it has at other thicknesses.", "r²SCAN+rVV10": 731.6, "r²SCAN": 677.1, "PBEsol": 634.1, "LDA": 679.2, "one-shot HSE06": 639.1, "HSE06": 637.3}, {"member": "at its crystal's own lattice", "note": "A film that we count as having left this phase is 0.27 J/m² lower in r²SCAN+rVV10. Its faces have over 11 μC/cm² of uncancelled charge. Any faces with which it leaves its phase are passed over, so its faces needn't be those that it has at other thicknesses.", "r²SCAN+rVV10": 717.7, "r²SCAN": 657.5, "PBEsol": 619.3, "LDA": 675.0, "one-shot HSE06": 620.2, "HSE06": 618.5}, {"member": "at +1.5% biaxial strain", "note": "A film that we count as having left this phase is 0.25 J/m² lower in r²SCAN+rVV10. Its faces have over 11 μC/cm² of uncancelled charge. Any faces with which it leaves its phase are passed over, so its faces needn't be those that it has at other thicknesses. It may be partway to the tetragonal (P4₂/nmc) phase, whose crystal, turned and evenly strained, fits its middle better than its own does: the atoms are a root-mean-square 0.31 Å off, against 0.34.", "r²SCAN+rVV10": 723.5, "r²SCAN": 659.0, "PBEsol": 621.1, "LDA": 686.5, "one-shot HSE06": 622.0, "HSE06": 620.4}, {"member": "at +3% biaxial strain", "note": "A film that we count as having left this phase is 0.20 J/m² lower in r²SCAN+rVV10. Its faces have over 11 μC/cm² of uncancelled charge. Any faces with which it leaves its phase are passed over, so its faces needn't be those that it has at other thicknesses.", "r²SCAN+rVV10": 757.7, "r²SCAN": 688.0, "PBEsol": 650.0, "LDA": 727.0, "one-shot HSE06": 649.4, "HSE06": 647.7}, {"member": "with its lattice free", "note": "It has left its phase, as it was cut, and its middle fits the monoclinic (P2₁/c) crystal.", "r²SCAN+rVV10": 478.3, "r²SCAN": 417.4, "PBEsol": 381.6, "LDA": 433.4, "one-shot HSE06": 379.7, "HSE06": 378.5}], "agreement": {"margin": 3.0, "all methods": {"on_each_member's_sign": {"agree": 6, "disagree": 0}, "on_each_pair's_order": {"agree": 12, "disagree": 2, "too_close_to_tell": 1}}, "r²SCAN against r²SCAN+rVV10": {"on_each_member's_sign": {"agree": 6, "disagree": 0}, "on_each_pair's_order": {"agree": 14, "disagree": 0, "too_close_to_tell": 1}, "mean_difference": -60.0, "mean_absolute_difference_as_percent_of_the_mean_size": 8.6, "mean_absolute_difference_in_changes_between_members_as_percent_of_their_mean_size": 8.0}, "PBEsol against r²SCAN+rVV10": {"on_each_member's_sign": {"agree": 6, "disagree": 0}, "on_each_pair's_order": {"agree": 14, "disagree": 0, "too_close_to_tell": 1}, "mean_difference": -100.0, "mean_absolute_difference_as_percent_of_the_mean_size": 14.4, "mean_absolute_difference_in_changes_between_members_as_percent_of_their_mean_size": 4.4}, "LDA against r²SCAN+rVV10": {"on_each_member's_sign": {"agree": 6, "disagree": 0}, "on_each_pair's_order": {"agree": 13, "disagree": 2}, "mean_difference": -45.9, "mean_absolute_difference_as_percent_of_the_mean_size": 6.6, "mean_absolute_difference_in_changes_between_members_as_percent_of_their_mean_size": 14.4}, "one-shot HSE06 against r²SCAN+rVV10": {"on_each_member's_sign": {"agree": 6, "disagree": 0}, "on_each_pair's_order": {"agree": 14, "disagree": 0, "too_close_to_tell": 1}, "mean_difference": -98.2, "mean_absolute_difference_as_percent_of_the_mean_size": 14.1, "mean_absolute_difference_in_changes_between_members_as_percent_of_their_mean_size": 7.1}, "HSE06 against r²SCAN+rVV10": {"on_each_member's_sign": {"agree": 6, "disagree": 0}, "on_each_pair's_order": {"agree": 14, "disagree": 0, "too_close_to_tell": 1}, "mean_difference": -99.9, "mean_absolute_difference_as_percent_of_the_mean_size": 14.3, "mean_absolute_difference_in_changes_between_members_as_percent_of_their_mean_size": 7.0}}}, {"quantity": "the film's gap, in eV", "methods_and_checks": ["Single points, in VASP unless another code is named, on r²SCAN+rVV10 structures that the learned potential PET-MAD searched, at 0 K with static nuclei. One-shot HSE06 is HSE06's energy and levels on r²SCAN+rVV10's orbitals, without self-consistency. The crystals' ionisation energies in HSE06, one-shot or self-consistent, against 9 from photoemission on oxides and GaN: 7% off on average (our mark is 10%), and 3 are too large in size; the changes between them are 71% off (mark 50%), and 24 of 27 go the right way. This missed our marks. A search with twice the effort, from another seed, found a lower form, by over 0.02 J/m², in 0 of 40 bare films that keep their phase. The largest gain was 0.00 J/m², or 0% of their mean surface energy. The records give the forms so found, but a film with no such start may have missed as much. One-shot gaps are wider than self-consistent ones by 10% in TiO2, 32% in CeO2, and within 5% of them in our other compounds that had both."], "members": [{"member": "at -3% biaxial strain", "note": "A film that we count as having left this phase is 0.24 J/m² lower in r²SCAN+rVV10. Its faces have over 11 μC/cm² of uncancelled charge. Any faces with which it leaves its phase are passed over, so its faces needn't be those that it has at other thicknesses.", "r²SCAN+rVV10": 2.08, "one-shot HSE06": 3.14, "HSE06": 2.91}, {"member": "at -1.5% biaxial strain", "note": "A film that we count as having left this phase is 0.10 J/m² lower in r²SCAN+rVV10. Its faces have over 11 μC/cm² of uncancelled charge. Any faces with which it leaves its phase are passed over, so its faces needn't be those that it has at other thicknesses.", "r²SCAN+rVV10": 2.3, "one-shot HSE06": 3.31, "HSE06": 3.07}, {"member": "at its crystal's own lattice", "note": "A film that we count as having left this phase is 0.27 J/m² lower in r²SCAN+rVV10. Its faces have over 11 μC/cm² of uncancelled charge. Any faces with which it leaves its phase are passed over, so its faces needn't be those that it has at other thicknesses.", "r²SCAN+rVV10": 2.23, "one-shot HSE06": 3.29, "HSE06": 3.04}, {"member": "at +1.5% biaxial strain", "note": "A film that we count as having left this phase is 0.25 J/m² lower in r²SCAN+rVV10. Its faces have over 11 μC/cm² of uncancelled charge. Any faces with which it leaves its phase are passed over, so its faces needn't be those that it has at other thicknesses. It may be partway to the tetragonal (P4₂/nmc) phase, whose crystal, turned and evenly strained, fits its middle better than its own does: the atoms are a root-mean-square 0.31 Å off, against 0.34.", "r²SCAN+rVV10": 3.29, "one-shot HSE06": 4.32, "HSE06": 4.12}, {"member": "at +3% biaxial strain", "note": "A film that we count as having left this phase is 0.20 J/m² lower in r²SCAN+rVV10. Its faces have over 11 μC/cm² of uncancelled charge. Any faces with which it leaves its phase are passed over, so its faces needn't be those that it has at other thicknesses.", "r²SCAN+rVV10": 3.27, "one-shot HSE06": 4.24, "HSE06": 4.05}, {"member": "with its lattice free", "note": "It has left its phase, as it was cut, and its middle fits the monoclinic (P2₁/c) crystal.", "r²SCAN+rVV10": 4.64, "one-shot HSE06": 5.86, "HSE06": 5.76}], "agreement": {"margin": 0.05, "all methods": {"on_each_member's_sign": {"agree": 6, "disagree": 0}, "on_each_pair's_order": {"agree": 13, "disagree": 0, "too_close_to_tell": 2}}, "one-shot HSE06 against r²SCAN+rVV10": {"on_each_member's_sign": {"agree": 6, "disagree": 0}, "on_each_pair's_order": {"agree": 13, "disagree": 0, "too_close_to_tell": 2}, "mean_difference": 1.06, "mean_absolute_difference_as_percent_of_the_mean_size": 35.7, "mean_absolute_difference_in_changes_between_members_as_percent_of_their_mean_size": 8.4}, "HSE06 against r²SCAN+rVV10": {"on_each_member's_sign": {"agree": 6, "disagree": 0}, "on_each_pair's_order": {"agree": 13, "disagree": 0, "too_close_to_tell": 2}, "mean_difference": 0.857, "mean_absolute_difference_as_percent_of_the_mean_size": 28.9, "mean_absolute_difference_in_changes_between_members_as_percent_of_their_mean_size": 11.3}}}, {"quantity": "the vacuum's level beside the polarisation's negative face, over that beside its positive one, in eV", "methods_and_checks": ["Single points, in VASP unless another code is named, on r²SCAN+rVV10 structures that the learned potential PET-MAD searched, at 0 K with static nuclei. One-shot HSE06 is HSE06's energy and levels on r²SCAN+rVV10's orbitals, without self-consistency. It hasn't been checked against measurements. A search with twice the effort, from another seed, found a lower form, by over 0.02 J/m², in 0 of 40 bare films that keep their phase. The largest gain was 0.00 J/m², or 0% of their mean surface energy. The records give the forms so found, but a film with no such start may have missed as much."], "members": [{"member": "at -3% biaxial strain", "note": "A film that we count as having left this phase is 0.24 J/m² lower in r²SCAN+rVV10. Its faces have over 11 μC/cm² of uncancelled charge. Any faces with which it leaves its phase are passed over, so its faces needn't be those that it has at other thicknesses.", "r²SCAN+rVV10": 2.49, "r²SCAN": 2.49, "PBEsol": 2.26, "LDA": 2.25}, {"member": "at -1.5% biaxial strain", "note": "A film that we count as having left this phase is 0.10 J/m² lower in r²SCAN+rVV10. Its faces have over 11 μC/cm² of uncancelled charge. Any faces with which it leaves its phase are passed over, so its faces needn't be those that it has at other thicknesses.", "r²SCAN+rVV10": 2.87, "r²SCAN": 2.88, "PBEsol": 2.62, "LDA": 2.61}, {"member": "at its crystal's own lattice", "note": "A film that we count as having left this phase is 0.27 J/m² lower in r²SCAN+rVV10. Its faces have over 11 μC/cm² of uncancelled charge. Any faces with which it leaves its phase are passed over, so its faces needn't be those that it has at other thicknesses.", "r²SCAN+rVV10": 2.63, "r²SCAN": 2.64, "PBEsol": 2.41, "LDA": 2.4}, {"member": "at +1.5% biaxial strain", "note": "A film that we count as having left this phase is 0.25 J/m² lower in r²SCAN+rVV10. Its faces have over 11 μC/cm² of uncancelled charge. Any faces with which it leaves its phase are passed over, so its faces needn't be those that it has at other thicknesses. It may be partway to the tetragonal (P4₂/nmc) phase, whose crystal, turned and evenly strained, fits its middle better than its own does: the atoms are a root-mean-square 0.31 Å off, against 0.34.", "r²SCAN+rVV10": 1.61, "r²SCAN": 1.62, "PBEsol": 1.48, "LDA": 1.48}, {"member": "at +3% biaxial strain", "note": "A film that we count as having left this phase is 0.20 J/m² lower in r²SCAN+rVV10. Its faces have over 11 μC/cm² of uncancelled charge. Any faces with which it leaves its phase are passed over, so its faces needn't be those that it has at other thicknesses.", "r²SCAN+rVV10": 1.45, "r²SCAN": 1.46, "PBEsol": 1.31, "LDA": 1.3}, {"member": "with its lattice free", "note": "It has left its phase, as it was cut, and its middle fits the monoclinic (P2₁/c) crystal.", "r²SCAN+rVV10": 0.01, "r²SCAN": 0.01, "PBEsol": 0.01, "LDA": 0.01}], "agreement": {"margin": 0.05, "all methods": {"on_each_member's_sign": {"agree": 5, "disagree": 0, "too_close_to_tell": 1}, "on_each_pair's_order": {"agree": 15, "disagree": 0}}, "r²SCAN against r²SCAN+rVV10": {"on_each_member's_sign": {"agree": 5, "disagree": 0, "too_close_to_tell": 1}, "on_each_pair's_order": {"agree": 15, "disagree": 0}, "mean_difference": 0.00667, "mean_absolute_difference_as_percent_of_the_mean_size": 0.4, "mean_absolute_difference_in_changes_between_members_as_percent_of_their_mean_size": 0.4}, "PBEsol against r²SCAN+rVV10": {"on_each_member's_sign": {"agree": 5, "disagree": 0, "too_close_to_tell": 1}, "on_each_pair's_order": {"agree": 15, "disagree": 0}, "mean_difference": -0.162, "mean_absolute_difference_as_percent_of_the_mean_size": 8.8, "mean_absolute_difference_in_changes_between_members_as_percent_of_their_mean_size": 8.7}, "LDA against r²SCAN+rVV10": {"on_each_member's_sign": {"agree": 5, "disagree": 0, "too_close_to_tell": 1}, "on_each_pair's_order": {"agree": 15, "disagree": 0}, "mean_difference": -0.168, "mean_absolute_difference_as_percent_of_the_mean_size": 9.1, "mean_absolute_difference_in_changes_between_members_as_percent_of_their_mean_size": 9.1}}}, {"quantity": "the polar shift in the film's middle, as a percentage of the crystal's", "methods_and_checks": ["Single points, in VASP unless another code is named, on r²SCAN+rVV10 structures that the learned potential PET-MAD searched, at 0 K with static nuclei. One-shot HSE06 is HSE06's energy and levels on r²SCAN+rVV10's orbitals, without self-consistency. It hasn't been checked against measurements. A search with twice the effort, from another seed, found a lower form, by over 0.02 J/m², in 0 of 40 bare films that keep their phase. The largest gain was 0.00 J/m², or 0% of their mean surface energy. The records give the forms so found, but a film with no such start may have missed as much."], "members": [{"member": "at -3% biaxial strain", "note": "A film that we count as having left this phase is 0.24 J/m² lower in r²SCAN+rVV10. Its faces have over 11 μC/cm² of uncancelled charge. Any faces with which it leaves its phase are passed over, so its faces needn't be those that it has at other thicknesses.", "r²SCAN+rVV10": 52.0}, {"member": "at -1.5% biaxial strain", "note": "A film that we count as having left this phase is 0.10 J/m² lower in r²SCAN+rVV10. Its faces have over 11 μC/cm² of uncancelled charge. Any faces with which it leaves its phase are passed over, so its faces needn't be those that it has at other thicknesses.", "r²SCAN+rVV10": 63.0}, {"member": "at its crystal's own lattice", "note": "A film that we count as having left this phase is 0.27 J/m² lower in r²SCAN+rVV10. Its faces have over 11 μC/cm² of uncancelled charge. Any faces with which it leaves its phase are passed over, so its faces needn't be those that it has at other thicknesses.", "r²SCAN+rVV10": 54.0}, {"member": "at +1.5% biaxial strain", "note": "A film that we count as having left this phase is 0.25 J/m² lower in r²SCAN+rVV10. Its faces have over 11 μC/cm² of uncancelled charge. Any faces with which it leaves its phase are passed over, so its faces needn't be those that it has at other thicknesses. It may be partway to the tetragonal (P4₂/nmc) phase, whose crystal, turned and evenly strained, fits its middle better than its own does: the atoms are a root-mean-square 0.31 Å off, against 0.34.", "r²SCAN+rVV10": 31.0}, {"member": "at +3% biaxial strain", "note": "A film that we count as having left this phase is 0.20 J/m² lower in r²SCAN+rVV10. Its faces have over 11 μC/cm² of uncancelled charge. Any faces with which it leaves its phase are passed over, so its faces needn't be those that it has at other thicknesses.", "r²SCAN+rVV10": 41.0}, {"member": "with its lattice free", "note": "It has left its phase, as it was cut, and its middle fits the monoclinic (P2₁/c) crystal."}]}]}